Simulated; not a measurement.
{"formula": "Ta2NbB6", "space_group": "P6/mmm", "property": "plasma frequency and Fermi velocity", "method": {"name": "r²SCAN", "program": "The DFT code and BoltzTraP2 26.3.1", "known_error": "In our tests on 28 metals, its plasma frequencies missed the measured ones by 13% in the median and were mostly too high, most of all in the magnets Fe and FeSn, at 1.7 and 2.6 times the measured."}, "notes": ["BoltzTraP2 interpolated the bands from 3192 irreducible k-points. The sums over the Fermi surface are at 300 K, without spin–orbit coupling. The plasma frequency is Drude's, unscreened. All electrons are taken to have one mean free path λ, which isn't calculated. Correlations that make electrons heavier are left out."], "structure": {"cell": {"a": 5.36, "c": 3.311}, "sites": [["Ta", "2c", "1/3", "2/3", 0], ["Nb", "1a", 0, 0, 0], ["B", "6k", 0.3341, 0, 0.5]], "relaxed_in": "r²SCAN", "starting_structure": "a calculated one from the Alexandria database"}, "values": {"plasma_frequency_eV": 8.56, "rms_fermi_velocity_1e5_m_per_s": 8.98, "resistivity_times_mean_free_path_1e-16_ohm_m2": 6.29, "lowest_plasma_frequency_eV": 8.46, "highest_plasma_frequency_eV": 8.75, "resistivity_times_mean_free_path_along_best_axis_1e-16_ohm_m2": 6.16, "resistivity_times_mean_free_path_along_worst_axis_1e-16_ohm_m2": 6.36}, "ground_state": {"method": "r²SCAN", "program": "dft", "energy_above_hull_meV_per_atom": 44, "magnetic_order": "none"}, "notes_on_the_results": {"notes": ["The plasma frequency is 8.46 eV in the ab plane and 8.75 along c, with a root mean square of 8.56. On their own k-mesh, these sums have 0.32 states per eV and atom at the Fermi level.", "The resistivity times λ is 6.36 × 10⁻¹⁶ Ω m² in the ab plane and 6.16 along c, with a harmonic mean of 6.29."]}, "run_times": {"this_property": ["r²SCAN single point with band energies, 2 runs (9 atoms, 768 k-points): 9 s (bands at 96 k-points) and 11 s (bands at 209 k-points) on 4 vCPUs (AMD EPYC).", "r²SCAN single point with band energies, 8 runs (9 atoms, 768 k-points): from 5 s (bands at 495 k-points) to 13 s (bands at 1,596 k-points) on 16 vCPUs (AMD EPYC), summing to 67 s.", "BoltzTraP2, band interpolation and Boltzmann transport, 4 runs (9 atoms, 5 bands): from 10 s (96 irreducible k-points) to 21 s (1,220 irreducible k-points) on 4 vCPUs (AMD EPYC), summing to 52 s.", "BoltzTraP2, band interpolation and Boltzmann transport (9 atoms, 5 bands, 3,192 irreducible k-points): 76 s on 32 vCPUs (AMD EPYC).", "Together these used 63 vCPU-minutes."]}}